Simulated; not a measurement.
{"formula": "Mg2NiO3", "space_group": "Immm", "property": "phonon spectrum", "method": {"name": "harmonic phonons by finite displacements in r²SCAN+U", "program": "The DFT code for the forces and phonopy 4.13 for the interpolation, with our own scripts for the force constants and sums", "known_error": "In our tests of r²SCAN on magnetic insulators, mostly with a U, the highest optical frequency at Γ, without any longitudinal shift, was typically 1% from the measured one and at worst 35% (17 crystals), and the entropy, which lacks the spins' part, up to 22% too low (4)."}, "notes": ["The force constants are from frozen waves at 24 distinct wavevectors, on a superlattice that is at least 11 Å across.", "Its magnetic state has less symmetry than its space group, as has any distortion that comes with it, which can split modes, and where it makes two kinds of one named point, the softer is listed.", "The LO–TO splitting is from Born charges and ε∞ found by perturbation theory with PBEsol+U, on the crystal as relaxed in PBEsol+U, with a U of 6.2 eV on Ni, so the longitudinal modes and the highest frequency are less sure than the rest.", "The optical frequencies at Γ are without the shift of the longitudinal modes.", "The sums over the modes are given whether or not the crystal survives to each temperature, and leave out anharmonicity, thermal expansion and the spins' part.", "An instability between the calculated wavevectors could be missed, as could a weak one to a uniform strain.", "The Debye temperature is that of a Debye spectrum with the same mean frequency, and can lie far from the usual one, which rests on the sound waves.", "The dispersion's lines are in the reciprocal axes of the conventional cell, and run from Γ up to the wave that doubles the primitive cell. A point with * is interpolated, which is least sure for the lowest branches, and can make a real mode imaginary. At ζ = 0 the longitudinal modes have their shift for that direction. The moments make some equivalent directions unlike. Each line is only one of those, and its indices don't say which.", "Wavevectors q are in the reciprocal axes of the conventional cell.", "The remaining notes are on the crystal's structure and ground state.", "In our tests on oxides of divalent Mn or Ni, the gap in r²SCAN with a U was mostly too narrow, by up to 1.8 eV.", "r²SCAN+U can choose the wrong magnetic order, or give one to a crystal that really has none."], "structure": {"cell": {"a": 2.971, "b": 4.194, "c": 8.877}, "sites": [["Mg", "4i", 0, 0, 0.3348], ["Ni", "2a", 0, 0, 0], ["O", "2d", 0.5, 0, 0.5], ["O", "4j", 0.5, 0, 0.1681]], "relaxed_in": "r²SCAN+U (U = 2.4 eV on Ni)", "starting_structure": "a calculated one from the Open Quantum Materials Database"}, "values": {"has_imaginary_modes": false, "highest_frequency_cm-1": 670, "optical_frequencies_at_gamma_cm-1": [232, 286, 295, 310, 371, 390, 404, 408, 408, 419, 422, 484, 498, 512, 520], "highest_longitudinal_frequency_at_gamma_cm-1": 664, "frequencies_at_zone_boundary_cm-1": {"q = (0, 0, 1)": [155, 176, 203, 204, 209, 257, 297, 334, 376, 378, 393, 428, 429, 446, 455, 531, 602, 653], "q = (0, 1/2, 1/2)": [170, 190, 216, 229, 230, 269, 319, 367, 368, 371, 392, 409, 419, 424, 478, 572, 573, 617], "q = (1/2, 0, 1/2)": [203, 207, 235, 278, 286, 297, 338, 386, 402, 418, 422, 440, 458, 459, 463, 533, 542, 571], "q = (1/2, 1/2, 0)": [218, 232, 238, 302, 302, 347, 350, 361, 368, 411, 427, 436, 447, 481, 493, 518, 531, 575]}, "dispersion_cm-1": {"(ζ, 0, 0)": {"ζ = 0": [0, 0, 0, 232, 286, 295, 310, 371, 402, 404, 408, 408, 422, 484, 498, 512, 520, 659], "ζ = 1/4*": [135, 145, 205, 274, 287, 297, 346, 349, 387, 391, 417, 444, 459, 470, 487, 503, 510, 649], "ζ = 1/2": [203, 206, 237, 274, 285, 297, 344, 368, 398, 424, 438, 440, 459, 460, 462, 530, 533, 577], "ζ = 3/4*": [181, 188, 195, 227, 258, 329, 346, 357, 373, 406, 429, 433, 438, 440, 498, 508, 564, 577], "ζ = 1": [155, 176, 203, 204, 209, 257, 297, 334, 376, 378, 393, 428, 429, 446, 455, 531, 602, 653]}, "(0, ζ, 0)": {"ζ = 0": [0, 0, 0, 232, 286, 295, 310, 371, 390, 404, 408, 419, 422, 484, 498, 512, 520, 649], "ζ = 1/4*": [101, 102, 161, 229, 277, 281, 287, 389, 398, 402, 417, 419, 428, 439, 443, 546, 551, 641], "ζ = 1/2": [168, 174, 223, 224, 241, 261, 314, 373, 381, 385, 389, 409, 424, 430, 442, 568, 589, 610], "ζ = 3/4*": [166, 187, 188, 223, 230, 245, 336, 340, 380, 389, 395, 403, 407, 439, 447, 534, 611, 639], "ζ = 1": [155, 176, 203, 204, 209, 257, 297, 334, 376, 378, 393, 428, 429, 446, 455, 531, 602, 653]}, "(0, 0, ζ)": {"ζ = 0": [0, 0, 0, 232, 286, 295, 312, 371, 390, 408, 408, 419, 422, 484, 498, 511, 520, 664], "ζ = 1/4*": [47, 49, 80, 231, 279, 291, 301, 372, 381, 408, 409, 415, 428, 472, 494, 509, 541, 668], "ζ = 1/2": [92, 98, 154, 226, 260, 279, 279, 374, 374, 395, 403, 414, 442, 455, 473, 521, 567, 670], "ζ = 3/4*": [132, 144, 202, 215, 230, 264, 274, 362, 375, 375, 397, 420, 440, 451, 454, 529, 590, 662], "ζ = 1": [155, 176, 203, 204, 209, 257, 297, 334, 376, 378, 393, 428, 429, 446, 455, 531, 602, 653]}}, "density_of_states": {"bin_width_cm-1": 40, "percent_of_modes": [0, 0, 1, 2, 5, 10, 8, 8, 4, 15, 18, 11, 3, 7, 4, 2, 1]}, "mean_frequency_cm-1": 377, "mean_frequency_by_element_cm-1": {"Mg": 348, "Ni": 233, "O": 444}, "debye_temperature_of_the_mean_frequency_K": 723, "widest_gap_cm-1": 0, "zero_point_energy_meV_per_atom": 70.1, "vibrational_free_energy_meV_per_atom": {"50 K": 70, "100 K": 70, "200 K": 64, "298 K": 53, "600 K": -20, "1000 K": -171}, "vibrational_entropy_J_per_K_mol_atoms": {"50 K": 0.2, "100 K": 1.9, "200 K": 8.4, "298 K": 15.0, "600 K": 30.0, "1000 K": 42.1}, "isochoric_heat_capacity_J_per_K_mol_atoms": {"50 K": 0.8, "100 K": 5.0, "200 K": 14.1, "298 K": 18.9, "600 K": 23.2, "1000 K": 24.3}, "isochoric_specific_heat_at_298_K_J_per_g_K": 0.728, "mean_on_site_force_constant_N_per_m": {"Mg": 188, "Ni": 210, "O": 195}, "rms_displacement_along_one_axis_at_298_K_Å": {"Mg": 0.063, "Ni": 0.058, "O": 0.063}, "rms_displacement_along_one_axis_at_0_K_Å": {"Mg": 0.047, "Ni": 0.037, "O": 0.051}, "rms_displacement_by_axis_at_298_K_Å": {"Mg": {"a": 0.063, "b": 0.064, "c": 0.063}, "Ni": {"a": 0.058, "b": 0.057, "c": 0.059}, "O": {"a": 0.063, "b": 0.063, "c": 0.064}}}, "ground_state": {"method": "r²SCAN+U", "program": "dft", "energy_above_hull_meV_per_atom": 3, "magnetic_order": "antiferromagnetic"}, "notes_on_the_results": {"notes": ["The zone's boundary is listed only where a wave doubles the cell. The softest mode there has 82% of its kinetic energy on Ni and 12% on O, and moves the atoms mostly along a. Ni moves furthest.", "The spectrum has no gap wider than 6 cm⁻¹.", "The forces are those of its calculated antiferromagnetic order at 0 K."]}, "run_times": {"this_property": ["r²SCAN+U single point (12 atoms, 192 k-points, spin-polarised): 22 s on 4 vCPUs (AMD EPYC).", "r²SCAN+U single point, 195 runs (spin-polarised): from 8 s (12 atoms, 192 k-points) to 76 s (48 atoms, 48 k-points) on 16 vCPUs (AMD EPYC), summing to 98 min.", "PBEsol+U single point (12 atoms, 120 k-points, spin-polarised): 13 s on 4 vCPUs (AMD EPYC).", "PBEsol+U single point (12 atoms, 400 k-points, spin-polarised): 11 s on 16 vCPUs (AMD EPYC).", "PBEsol+U relaxation (12 atoms, 120 k-points, spin-polarised, 5 steps): 7 s on 16 vCPUs (AMD EPYC).", "PBEsol+U single point with band energies, 3 runs (12 atoms, 400 k-points, spin-polarised): from 9 s (bands at 35 k-points) to 14 s (bands at 169 k-points) on 16 vCPUs (AMD EPYC), summing to 32 s.", "PBEsol+U DFPT permittivity and Born charges with their ground state (12 atoms, 120 k-points, 320-point k-mesh for the field's response in a reduced basis, 512-point k-mesh for the sum of the electric susceptibility, spin-polarised): 3.5 min on 16 vCPUs (AMD EPYC).", "phonopy, phonon spectrum and thermal properties from given force constants (6 atoms): 3 s on 4 vCPUs (AMD EPYC).", "phonopy, phonon density of states from given force constants (6 atoms): 4 s on 4 vCPUs (AMD EPYC).", "phonopy, phonon dispersion from given force constants (6 atoms): 2 s on 4 vCPUs (AMD EPYC).", "Together these used 27 vCPU-hours."]}}